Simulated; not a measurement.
{"material": "CoAl(110) on B-ended HfB₂(0001) (aluminium diboride structure)", "family": "metal films on borides", "design": {"metal": "CoAl(110)", "substrate": "HfB2(0001):B"}, "interface": "CoAl(110) on B-ended HfB₂(0001) (aluminium diboride structure)", "metal_structure": "caesium chloride", "model": "A clean film on a clean face, at 0 K. It is strained to a common cell with at least six of its atoms to a layer, and never to a smaller one or a multiple of that, even where the two lattices match, so it usually meets the face at many different sites. The work of adhesion is the work to part them, or twice the metal's surface energy if that is less. The contact angle follows from it by the Young–Dupré equation.", "method": "r²SCAN+rVV10 with PAW at 450 eV, in the DFT code. The learned potential PET-MAD searched for the face's reconstruction and the film's placing, and DFT relaxed the lowest that it found, with the ceramic's lower half held and the film's outer layers rigid. There is no dipole correction. Each material's crystal and surface energy, and an insulator's band edges, were calculated once beforehand, and aren't among this design's timed runs.", "check_against_measurements": {"summary": "The work of adhesion was compared with published wetting, mostly read at second hand (Samsonov 1973, Passerone 2006 and 2007, and others). Nearly all is of liquid drops, whose works were divided by 0.78, the median ratio of the liquids' measured tensions to the calculated surface energies. On 18 pairs, changes were 1.21 J/m² off, against 1.36 for predicting none. All 18 were calculated to wet fully, though 13 were measured at over 90°, perhaps on oxidised faces. Each value is then twice the metal's surface energy, whatever the substrate. With one disputed pair, Cu on TiB₂, the method is no better than predicting no change. The height is unchecked. Those pairs are all on TiB₂, ZrB₂ and HfB₂, so the other borides are unchecked, as are films of Sb, Bi and compounds.", "properties": {"work of adhesion": {"bar": "missed, with an error in a change of 1.21 J/m² where at most 0.45 was allowed, and 55% of signs right where 80% were needed", "least_change_taken_as_resolved": "1.3 J/m²"}}}, "known_limit": "The work to part is the strained film's, while the metal's surface energy is the unstrained one. The contact angle, the cap on the work of adhesion and any interface energy therefore mix the two, and may be biased where the strain changes the film's area by over 5%, as it does in this cell. The size of that bias wasn't calculated.", "warnings": ["The film is perfectly ordered, and none of its elements is let gather at a face. Its contact angle is only formal."], "work_of_adhesion_J_per_m2": 4.53, "work_to_part_J_per_m2": 4.53, "work_to_part_before_sides_relax_J_per_m2": 4.96, "work_to_part_by_PET_MAD_J_per_m2": 3.7, "given_back_as_sides_relax_J_per_m2": {"film": 0.17, "ceramic": 0.26}, "contact_angle_degrees": 46, "metal_surface_energy_J_per_m2": 2.67, "ceramic_surface_energy_mean_of_both_faces_J_per_m2": 4.41, "first_layer_above_highest_ceramic_atom_angstrom": 1.86, "first_layer_to_nearest_ceramic_atom": {"Al–Hf": {"least_angstrom": 3.59, "mean_angstrom": 3.73, "film_atoms": 4, "film_atoms_near_the_least": 4, "near_means_within_angstrom": 0.35}, "Al–B": {"least_angstrom": 2.25, "mean_angstrom": 2.28, "film_atoms": 4, "film_atoms_near_the_least": 4, "near_means_within_angstrom": 0.35}, "Co–Hf": {"least_angstrom": 3.87, "mean_angstrom": 3.96, "film_atoms": 4, "film_atoms_near_the_least": 4, "near_means_within_angstrom": 0.35}, "Co–B": {"least_angstrom": 2.01, "mean_angstrom": 2.08, "film_atoms": 4, "film_atoms_near_the_least": 4, "near_means_within_angstrom": 0.35}}, "in_the_top_angstrom_of_a_cell_of_the_bare_face": "2 B", "area_angstrom2": 42.5, "film_principal_strains": [-0.0174, -0.0373], "angle_as_laid_between_film_shortest_in_plane_bond_and_face_shortest_repeat_degrees": 25.3, "k_mesh": [5, 3, 1], "crystals": ["CoAl is indexed in Pm-3m, with a = 2.818 Å, as DFT relaxed it. It started from the Materials Project's entry mp-284, which PET-MAD relaxed first."], "structure_relaxed_by_PET_MAD": {"cell_angstrom": [[0.0, 5.425, 0.0], [-7.831, 2.713, 0.0], [0.0, 0.0, 27.556]], "elements": ["Hf", "Hf", "Hf", "Hf", "Hf", "B", "B", "B", "B", "B", "B", "B", "B", "B", "B", "Hf", "Hf", "Hf", "Hf", "Hf", "B", "B", "B", "B", "B", "B", "B", "B", "B", "B", "Hf", "Hf", "Hf", "Hf", "Hf", "B", "B", "B", "B", "B", "B", "B", "B", "B", "B", "Al", "Al", "Al", "Al", "Co", "Co", "Co", "Co", "Al", "Al", "Al", "Al", "Co", "Co", "Co", "Co", "Al", "Al", "Al", "Al", "Co", "Co", "Co", "Co", "Al", "Al", "Al", "Al", "Co", "Co", "Co", "Co"], "positions_angstrom": [[-4.698, 2.713, 5.5], [-6.264, 5.426, 5.5], [-7.831, 2.713, 5.5], [-1.566, 2.713, 5.5], [-3.132, 5.426, 5.5], [-4.698, 4.521, 7.176], [-6.264, 7.234, 7.176], [-7.83, 4.521, 7.176], [-1.566, 4.521, 7.176], [-3.132, 1.808, 7.176], [-3.133, 3.617, 7.176], [-4.699, 6.33, 7.176], [-6.265, 3.617, 7.176], [-0.0, 3.617, 7.176], [-1.567, 0.905, 7.176], [-4.698, 2.713, 8.914], [-6.265, 5.425, 8.914], [0.0, 0.0, 8.914], [-1.566, 2.713, 8.914], [-3.132, 5.425, 8.914], [-4.703, 4.518, 10.664], [-6.257, 7.231, 10.664], [0.009, 1.806, 10.656], [-1.564, 4.526, 10.65], [-3.138, 1.806, 10.656], [-3.138, 3.619, 10.656], [-4.702, 6.332, 10.663], [-6.257, 3.619, 10.663], [0.009, 3.619, 10.656], [-1.564, 0.899, 10.65], [-4.693, 2.715, 12.41], [-6.264, 5.428, 12.408], [0.026, 0.002, 12.399], [-1.563, 2.714, 12.323], [-3.154, 5.427, 12.399], [-4.689, 4.496, 14.175], [-6.27, 7.208, 14.173], [-7.913, 4.511, 14.118], [-1.564, 4.535, 13.982], [-3.043, 1.797, 14.119], [-3.042, 3.628, 14.117], [-4.688, 6.356, 14.173], [-6.268, 3.643, 14.172], [-0.084, 3.628, 14.118], [-1.563, 0.891, 13.984], [-7.396, 10.852, 16.094], [-7.446, 8.14, 15.944], [-11.35, 8.14, 15.948], [-11.4, 10.853, 16.091], [-5.483, 6.784, 16.116], [-5.483, 9.496, 16.117], [-9.397, 9.512, 15.962], [-9.397, 6.767, 15.959], [-5.483, 5.427, 18.075], [-5.482, 8.14, 18.075], [-9.398, 8.14, 18.006], [-9.398, 10.853, 18.047], [-7.452, 6.795, 18.053], [-7.452, 9.485, 18.052], [-11.344, 9.485, 18.053], [-11.344, 12.22, 18.053], [-7.439, 10.852, 20.063], [-7.439, 8.14, 20.063], [-11.355, 8.14, 20.063], [-11.355, 10.852, 20.063], [-5.482, 6.783, 20.063], [-5.482, 9.496, 20.063], [-9.397, 9.496, 20.063], [-9.397, 6.783, 20.063], [-5.482, 5.427, 22.056], [-5.482, 8.14, 22.056], [-9.397, 8.14, 22.056], [-9.397, 10.852, 22.056], [-7.439, 6.783, 22.056], [-7.439, 9.496, 22.056], [-11.355, 9.496, 22.056], [-11.355, 12.209, 22.056]]}, "structure_relaxed_by_DFT": {"cell_angstrom": [[0.0, 5.425, 0.0], [-7.831, 2.713, 0.0], [0.0, 0.0, 27.556]], "elements": ["Hf", "Hf", "Hf", "Hf", "Hf", "B", "B", "B", "B", "B", "B", "B", "B", "B", "B", "Hf", "Hf", "Hf", "Hf", "Hf", "B", "B", "B", "B", "B", "B", "B", "B", "B", "B", "Hf", "Hf", "Hf", "Hf", "Hf", "B", "B", "B", "B", "B", "B", "B", "B", "B", "B", "Al", "Al", "Al", "Al", "Co", "Co", "Co", "Co", "Al", "Al", "Al", "Al", "Co", "Co", "Co", "Co", "Al", "Al", "Al", "Al", "Co", "Co", "Co", "Co", "Al", "Al", "Al", "Al", "Co", "Co", "Co", "Co"], "positions_angstrom": [[-4.698, 2.713, 5.5], [-6.264, 5.426, 5.5], [-7.831, 2.713, 5.5], [-1.566, 2.713, 5.5], [-3.132, 5.426, 5.5], [-4.698, 4.521, 7.176], [-6.264, 7.234, 7.176], [-7.83, 4.521, 7.176], [-1.566, 4.521, 7.176], [-3.132, 1.808, 7.176], [-3.133, 3.617, 7.176], [-4.699, 6.33, 7.176], [-6.265, 3.617, 7.176], [-0.0, 3.617, 7.176], [-1.567, 0.905, 7.176], [-4.698, 2.713, 8.914], [-6.265, 5.425, 8.914], [0.0, 0.0, 8.914], [-1.566, 2.713, 8.914], [-3.132, 5.425, 8.914], [-4.703, 4.52, 10.65], [-6.26, 7.233, 10.65], [0.006, 1.807, 10.638], [-1.566, 4.524, 10.64], [-3.139, 1.807, 10.639], [-3.139, 3.619, 10.638], [-4.703, 6.331, 10.65], [-6.26, 3.618, 10.651], [0.006, 3.619, 10.639], [-1.566, 0.902, 10.64], [-4.688, 2.713, 12.384], [-6.275, 5.425, 12.385], [0.028, 0.0, 12.367], [-1.566, 2.713, 12.302], [-3.161, 5.426, 12.367], [-4.702, 4.503, 14.154], [-6.26, 7.216, 14.154], [-7.911, 4.508, 14.098], [-1.566, 4.54, 13.98], [-3.052, 1.796, 14.097], [-3.051, 3.63, 14.098], [-4.702, 6.348, 14.154], [-6.26, 3.635, 14.154], [-0.08, 3.63, 14.097], [-1.566, 0.886, 13.98], [-7.39, 10.852, 16.08], [-7.426, 8.139, 15.938], [-11.366, 8.139, 15.938], [-11.402, 10.852, 16.08], [-5.481, 6.782, 16.107], [-5.481, 9.495, 16.107], [-9.396, 9.512, 15.935], [-9.396, 6.766, 15.935], [-5.48, 5.426, 18.063], [-5.481, 8.139, 18.063], [-9.396, 8.139, 17.992], [-9.396, 10.852, 18.028], [-7.452, 6.794, 18.045], [-7.453, 9.485, 18.045], [-11.34, 9.485, 18.044], [-11.34, 12.219, 18.044], [-7.438, 10.852, 20.063], [-7.438, 8.139, 20.063], [-11.354, 8.139, 20.063], [-11.354, 10.852, 20.063], [-5.481, 6.783, 20.063], [-5.481, 9.496, 20.063], [-9.396, 9.496, 20.063], [-9.396, 6.783, 20.063], [-5.481, 5.427, 22.056], [-5.481, 8.139, 22.056], [-9.396, 8.139, 22.056], [-9.396, 10.852, 22.056], [-7.438, 6.783, 22.056], [-7.438, 9.496, 22.056], [-11.354, 9.496, 22.056], [-11.354, 12.208, 22.056]]}, "run_times": ["search of a film's placings with PET-MAD (77 atoms): 41 s on 16 vCPUs (AMD EPYC).", "r²SCAN+rVV10 relaxation of a slab, 5 runs (32 to 77 atoms): 58 to 268 s each on 16 vCPUs (Intel Xeon)."]}